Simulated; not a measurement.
{"formula": "Na2Rh2TiO6", "space_group": "C2/m", "property": "effective masses", "method": {"name": "r²SCAN without spin–orbit coupling or phonons, as the bare bands' conductivity masses, averaged over each edge's carriers at 300 K", "program": "The DFT code and BoltzTraP2 26.3.1"}, "notes": ["A carrier's mass is the harmonic mean over directions.", "The distance to the next band is the least at one k-point, among the states within 0.1 eV of the edge.", "Coordinates of k are in the reciprocal axes of the conventional cell.", "The remaining notes are on the crystal's structure and ground state.", "In our tests on compounds of Rh, Ir, Pd, Pt or Au with oxygen or a halogen, the gap in r²SCAN was typically 30 to 50% narrower than HSE06's, which may itself be too wide."], "caution": "Some of these results are doubtful; see the notes after them.", "values": {"electron_mass_mₑ": 3.4, "electron_masses_by_direction_mₑ": {"along b": 2.2, "along a": 2.8, "normal to the ab plane": 14}, "electron_density_of_states_mass_mₑ": 6.0, "effective_density_of_conduction_states_at_300_K_per_cm3": 3.7e+20, "conduction_bottom_at": "near k = (0.43, 0, −0.38)", "distance_to_the_next_conduction_band_eV": 0.14, "hole_mass_mₑ": 4.5, "hole_masses_by_direction_mₑ": {"along b": 3.2, "at 8° from a": 3.4, "at 8° from the normal to the ab plane": 15}, "hole_density_of_states_mass_mₑ": 4.8, "effective_density_of_valence_states_at_300_K_per_cm3": 2.6e+20, "valence_top_at": "zone-boundary point k = (0, 1, 0.5)", "distance_to_the_next_valence_band_eV": 0.1}, "structure": {"cell": {"a": 5.206, "b": 9.059, "c": 5.712, "beta": 108.92}, "sites": [["Na", "4g", 0, 0.1723, 0], ["Rh", "4h", 0, 0.3346, 0.5], ["Ti", "2c", 0, 0, 0.5], ["O", "4i", 0.2486, 0, 0.3027], ["O", "8j", 0.229, 0.1641, 0.6947]], "relaxed_in": "r²SCAN", "starting_structure": "a calculated one from the Alexandria database"}, "ground_state": {"method": "r²SCAN", "program": "dft", "energy_above_hull_meV_per_atom": 28, "magnetic_order": "none"}, "notes_on_the_results": {"notes": ["The gap of these bands, 1.66 eV, is well under HSE06's with spin–orbit coupling, 3.16, but HSE06 can overstate the gaps of such compounds, so either may be the nearer."], "on_the_method": {"known_error": "We have no test on bands as narrow as its electrons' and holes', whose masses depend strongly on the functional, and whose real carriers often hop as small polarons."}}, "run_times": {"this_property": ["r²SCAN single point with band energies, 3 runs (11 atoms, 80 k-points): from 4 s (bands at 1 k-point) to 22 s (bands at 129 k-points) on 4 vCPUs (Intel Xeon), summing to 44 s.", "r²SCAN single point with band energies, 3 runs (11 atoms, 80 k-points): from 6 s (bands at 320 k-points) to 11 s (bands at 294 k-points) on 16 vCPUs, summing to 27 s.", "BoltzTraP2, band interpolation and Boltzmann transport (11 atoms, 6 bands, 476 irreducible k-points): 12 s on 4 vCPUs (AMD EPYC).", "Together these used 11 vCPU-minutes."]}}